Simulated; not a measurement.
{"formula": "CsBiGeS4", "space_group": "P2_1/c", "property": "a calculation that gave no result", "of": "the gap in a hybrid that is tuned to an exact condition in this crystal", "method": {"name": "an optimally tuned hybrid, starting from the crystal as relaxed in r²SCAN+rVV10", "program": "Our DFT code; Quantum ESPRESSO 7.5 and the patched development version 8.0dev_s227 for the tuning; Wannier90 4.0.3", "in_general": "It is a PBE-based variant of Wing et al.'s hybrid (arXiv:2012.03278). Exact exchange has a share 1/ε∞ at long range. At short range it is tuned until removing an electron from a valence Wannier function costs its level's depth. Elements beyond Ni bring spin–orbit coupling. On 16 simple solids' measured cells, ours missed measured gaps by 0.13 eV on average, 0.4 at worst, allowing for omitted zero-point motion. Quantum ESPRESSO gives the energies, Wannier90 the function, pydefect the images' term and our DFT code the bands. Our own scripts find the share and the function's level and spread, and take spin–orbit coupling and off-mesh edges from a simpler hybrid."}, "notes": ["Its times may leave out other runs that it had begun."], "structure": {"cell": {"a": 6.543, "b": 6.847, "c": 18.995, "beta": 111.41}, "sites": [["Cs", "4e", 0.2103, 0.2523, 0.4667], ["Bi", "4e", 0.3166, 0.7054, 0.2766], ["Ge", "4e", 0.1228, 0.2267, 0.6621], ["S", "4e", 0.1471, 0.1689, 0.7806], ["S", "4e", 0.2267, 0.7547, 0.4096], ["S", "4e", 0.3127, 0.5157, 0.1402], ["S", "4e", 0.3007, 0.008, 0.1496]], "relaxed_in": "r²SCAN+rVV10", "starting_structure": "a measured one from the Crystallography Open Database"}, "notes_on_the_results": {"notes": ["The electrons did not reach self-consistency in the tuning's supercell."]}, "run_times": {"this_calculation": ["Our DFT code, r²SCAN DFPT permittivity and Born charges with their ground state (28 atoms, 18 k-points, further k-points of its own for the field's response): 2.4 min on 16 vCPUs (AMD EPYC)."]}}